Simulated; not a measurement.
{"formula": "La3(TeO6)(BO3)", "space_group": "P6_3", "property": "Seebeck coefficient against doping and temperature", "of": {"carriers": "electrons"}, "method": {"name": "Boltzmann equation at a constant relaxation time, on r²SCAN's bands with spin–orbit coupling", "program": "The DFT code and BoltzTraP2 26.3.1", "known_error": "In our only tests with gaps over 1 eV in r²SCAN, on three oxides and TiCoSb, whose gaps reach 2.2 eV, it fell short of all 14 measured coefficients, typically by a third."}, "notes": ["BoltzTraP2 interpolated the bands from 35 k-points that symmetry leaves distinct, and misses further points near the edges by about 2 meV.", "Each mass is that of one parabolic band with as many electrons and the same conductivity or Seebeck coefficient.", "The values without an axis are for grains of all orientations side by side.", "While one sign of carrier conducts, the coefficient depends on how the relaxation time changes with energy, and not on its length. The second set of values has scattering in proportion to the density of states, which in doped crystals missed measurements by more, nearly always falling short, and sometimes had the wrong sign.", "The highest power factor is sought among the dopings of 10¹⁷ to 10²¹ per cm³ that give the coefficient the carriers' own sign, and leave the Fermi level within 0.5 eV of the gap.", "Doping only moves the Fermi level in the static crystal's bands, which is crude at 10²¹ per cm³. Phonon drag and polarons are left out, and whether the crystal can be so doped or so heated isn't calculated.", "The remaining notes are on the crystal's structure and ground state.", "The gap in r²SCAN is typically 20 to 30% too narrow, by our tests."], "structure": {"cell": {"a": 8.929, "c": 5.685}, "sites": [["La", "6c", 0.0729, 0.3523, 0], ["B", "2a", 0, 0, 0.334], ["Te", "2b", "1/3", "2/3", 0.4588], ["O", "6c", 0.0393, 0.1697, 0.3414], ["O", "6c", 0.1365, 0.605, 0.25], ["O", "6c", 0.2236, 0.7579, 0.6541]], "relaxed_in": "r²SCAN", "starting_structure": "a guess, made by putting other elements into another crystal's structure, and relaxing or resizing it with learned potentials"}, "values": {"net_doping_per_cm3": [1e+18, 1e+19, 1e+20, 1e+21], "seebeck_coefficient_microvolt_per_K": {"300 K": [-519, -323, -146, -50], "600 K": [-634, -436, -245, -89], "900 K": [-696, -498, -301, -117]}, "seebeck_coefficient_with_scattering_by_density_of_states_microvolt_per_K": {"300 K": [-453, -258, -83, 49], "600 K": [-557, -360, -167, 4], "900 K": [-625, -427, -230, -41]}, "seebeck_coefficient_by_axis_microvolt_per_K": {"a": {"300 K": [-516, -320, -142, -21], "600 K": [-617, -419, -226, -54], "900 K": [-673, -474, -277, -86]}, "c": {"300 K": [-525, -330, -157, -90], "600 K": [-664, -467, -278, -129], "900 K": [-728, -530, -334, -150]}}, "conductivity_over_relaxation_time_1e18_per_ohm_m_s": {"300 K": [0.019, 0.19, 1.7, 7.8], "600 K": [0.011, 0.11, 0.98, 5.5], "900 K": [0.006, 0.059, 0.57, 3.9]}, "conductivity_over_relaxation_time_by_axis_1e18_per_ohm_m_s": {"a": {"300 K": [0.02, 0.2, 1.7, 6.8], "600 K": [0.01, 0.1, 0.92, 4.5], "900 K": [0.0052, 0.052, 0.49, 3.0]}, "c": {"300 K": [0.018, 0.18, 1.6, 9.8], "600 K": [0.012, 0.11, 1.1, 7.6], "900 K": [0.0075, 0.074, 0.72, 5.7]}}, "fermi_level_above_the_conduction_band_bottom_eV": {"300 K": [-0.09, -0.03, 0.04, 0.17], "600 K": [-0.27, -0.15, -0.02, 0.13], "900 K": [-0.48, -0.3, -0.12, 0.08]}, "conductivity_mass_in_electron_masses": {"300 K": [1.5, 1.5, 1.7, 3.6], "600 K": [2.6, 2.6, 2.9, 5.1], "900 K": [4.7, 4.7, 5.0, 7.3]}, "seebeck_mass_in_electron_masses": {"300 K": [1.2, 1.2, 1.3, 1.7], "600 K": [1.5, 1.5, 1.5, 1.6], "900 K": [1.6, 1.6, 1.6, 1.5]}, "highest_power_factor_over_relaxation_time_1e10_W_per_m_K2_s": {"300 K": 3.6, "600 K": 6.7, "900 K": 6.9}, "doping_at_that_power_factor_per_cm3": {"300 K": 1e+20, "600 K": 3e+20, "900 K": 4e+20}, "seebeck_coefficient_at_that_power_factor_microvolt_per_K": {"300 K": -149, "600 K": -174, "900 K": -192}, "gap_of_these_bands_eV": 4.32}, "ground_state": {"method": "r²SCAN", "program": "dft", "energy_above_hull_meV_per_atom": 0, "magnetic_order": "none"}, "notes_on_the_results": {"notes": ["The bands have a gap of 4.32 eV, against a gap of 4.32 eV without spin–orbit coupling. r²SCAN puts empty f bands too low and filled ones too high, so these results would be unreliable if the narrow f bands of La lay near a band edge, which this calculation doesn't tell.", "Within 0.3 eV of their bottom, the conduction bands have minima at Γ (one valley) and at Γ (one valley, 0.16 eV higher)."]}, "run_times": {"this_property": ["r²SCAN+SOC single point with band energies, 2 runs (28 atoms, 36 k-points): 73 s (bands at 20 k-points) and 1.8 min (bands at 47 k-points) on 16 vCPUs (Intel Xeon).", "BoltzTraP2, band interpolation and Boltzmann transport (28 atoms, 46 bands, 35 irreducible k-points): 7 s on 4 vCPUs (AMD EPYC).", "BoltzTraP2, band interpolation and search for valleys (28 atoms, 46 bands, 35 irreducible k-points): 2 s on 4 vCPUs (AMD EPYC).", "Together these used 48 vCPU-minutes."]}}